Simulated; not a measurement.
{"formula": "CuMgGe2O6", "space_group": "C2/c", "property": "band gap", "method": {"name": "HSE06, without phonons or spin–orbit coupling", "program": "dft", "known_error": "In our tests on nine magnetic oxides of copper, HSE06's gap was always wider than the measured one, by 1.4 eV on average."}, "notes": ["Excitations within a partly filled d shell can absorb light far below this gap.", "Coordinates of k are in the reciprocal axes of the conventional cell.", "The remaining notes are on the crystal's structure and ground state.", "r²SCAN can choose the wrong magnetic order, or give one to a crystal that really has none."], "values": {"band_gap_eV": 3.72, "gap_type": "indirect", "valence_top_at": "zone-boundary point k = (1, 0, 0)", "conduction_bottom_at": "zone-boundary point k = (0, 0, 0.5)", "least_direct_gap_eV": 3.93, "least_direct_gap_at": "zone-boundary point k = (1, 0, 0)", "sizes_of_the_largest_moments_within_atomic_spheres_μB": {"Cu": 0.77}}, "structure": {"cell": {"a": 9.754, "b": 9.026, "c": 5.156, "beta": 103.87}, "sites": [["Cu", "4e", 0, 0.2335, 0.25], ["Mg", "4e", 0, 0.592, 0.25], ["Ge", "8f", 0.199, 0.093, 0.7704], ["O", "8f", 0.115, 0.2469, 0.6068], ["O", "8f", 0.1175, 0.4131, 0.1343], ["O", "8f", 0.1391, 0.0667, 0.0694]], "relaxed_in": "r²SCAN", "starting_structure": "a calculated one from the Alexandria database"}, "ground_state": {"method": "r²SCAN", "program": "dft", "energy_above_hull_meV_per_atom": 34, "band_gap_eV": 1.14, "magnetic_order": "antiferromagnetic"}, "run_times": {"this_property": ["HSE06 single point with band energies (20 atoms, 36 k-points, bands at 5 k-points, spin-polarised): 1.7 min on 16 vCPUs (AMD EPYC)."]}}